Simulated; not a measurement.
{"formula": "Co2Pd6Cu", "space_group": "Fmmm", "property": "Bader charges", "method": {"name": "r²SCAN, with Bader's analysis of the density", "program": "our DFT code", "known_error": "In our tests on over 100 crystals, our DFT code's and VASP's mean charges of an element differed by 0.01 e in the median, and by about 0.3 e at most, in perchlorates, where our DFT code's match a calculation with all the electrons."}, "notes": ["A Bader charge is not an oxidation state: in a salt it's usually smaller, and in an alloy it also counts how the atoms share the space.", "Our own script averages the atoms' charges, and gives any maximum of the density on a bond between two like atoms of a non-metal or metalloid to those atoms.", "Electrons between the atoms, as in an electride, count as an atom's unless the density has a maximum there.", "The remaining notes are on the crystal's structure and ground state.", "r²SCAN puts the magnetic metals Cr, Fe and Co too low in energy beside many of their compounds, so one that has been made can seem unstable, most of all where that element is among its competing phases.", "r²SCAN can give a metal moments that are too large, or that the real one lacks, and can choose the wrong order."], "values": {"mean_charges_e": {"Co": 0.54, "Pd": -0.22, "Cu": 0.24}, "mean_basin_volumes_Å3": {"Co": 10.7, "Pd": 15.5, "Cu": 10.9}}, "structure": {"cell": {"a": 3.877, "b": 11.151, "c": 11.578}, "sites": [["Co", "8i", 0, 0, 0.3344], ["Pd", "8h", 0, 0.3416, 0], ["Pd", "16m", 0, 0.1573, 0.1672], ["Cu", "4a", 0, 0, 0]], "relaxed_in": "r²SCAN", "starting_structure": "a calculated one from the Alexandria database"}, "ground_state": {"method": "r²SCAN", "program": "our DFT code", "energy_above_hull_meV_per_atom": 5, "magnetic_order": "ferromagnetic"}, "run_times": {"this_property": ["Our DFT code, r²SCAN single point with Bader charges (9 atoms, 1,296 k-points, spin-polarised): 86 s on 16 vCPUs (AMD EPYC)."]}}